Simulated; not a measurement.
{"formula": "MgCr2O4", "space_group": "Cmcm", "property": "the elastic constants, and the bulk, shear and Young's moduli", "method": {"name": "small strains, starting from the crystal as relaxed in r²SCAN", "program": "VASP 6.6.1", "run_in": "r²SCAN", "as_run": ["VASP strained the relaxed crystal, in r²SCAN."], "in_general": "The cell is strained slightly along each independent direction, its atoms are relaxed, and the elastic constants are read from the stresses, in the ground state's own method and magnetic order. The moduli are Hill's means for a dense polycrystal at 0 K. They say how a perfect crystal gives at first, and nothing of when it yields or breaks. Our DFT code, VASP or ABINIT gives the forces and stresses, and our own scripts fit the constants to them. Outside our DFT code they also relax the atoms, and they correct VASP's stress for its cutoff."}, "notes": ["VASP strained the relaxed crystal, in r²SCAN."], "structure": {"cell": {"a": 2.841, "b": 9.485, "c": 9.669}, "sites": [["Mg", "4c", 0, 0.1131, 0.25], ["Cr", "8f", 0, 0.3677, 0.0714], ["O", "4a", 0, 0, 0], ["O", "4c", 0, 0.4621, 0.25], ["O", "8f", 0, 0.2718, 0.6144]], "relaxed_in": "r²SCAN", "starting_structure": "a calculated one from the Materials Project"}, "values": {"bulk_modulus_in_GPa": 205, "shear_modulus_in_GPa": 106, "Young's_modulus_in_GPa": 271}, "notes_on_the_results": {"notes": ["Elastic constants in GPa (atoms relaxed under strains of about 1%, x along a and y in the plane of a and b, averaged over magnetic domains): C₁₁ = 398, C₁₂ = 123, C₁₃ = 78.0, C₂₂ = 377, C₂₃ = 140, C₃₃ = 386, C₄₄ = 133, C₅₅ = 45.7, C₆₆ = 130.", "A polycrystal, by Hill's mean: bulk modulus 205 GPa, shear modulus 106 GPa, Young's modulus 271 GPa, Poisson's ratio 0.28."]}, "run_times": {"this_calculation": ["The learned potential PET-OMat, finite-difference Hessian to precondition DFT's relaxation, 9 runs (28 atoms): 10 to 12 s each on 4 vCPUs, summing to 97 s.", "VASP, r²SCAN relaxation in a fixed cell for the elastic constants, 9 runs (28 atoms, 90 k-points, spin-polarised): from 13 min (2 steps) to 97 min (3 steps) on 32 vCPUs, summing to 5.4 h.", "Together these used 174 vCPU-hours."]}}